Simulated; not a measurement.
{"formula": "TlPO2F2", "space_group": "Cmcm", "property": "electric field gradients and quadrupole couplings", "method": {"name": "r²SCAN+rVV10", "program": "dft", "known_error": "In our tests on 74 crystals, 83 quadrupole couplings of various elements lay typically 10% from the measured ones, and within 25% four times in five, though small ones can be far off."}, "notes": ["The gradients are for atoms at rest. Vzz is the tensor's principal value of largest size. A coupling is the size of eQVzz/h, for the isotope's tabulated quadrupole moment Q (Stone, IAEA, INDC(NDS)-0833, 2021).", "Spin–orbit coupling is left out, which can move the gradients at and beside Tl. In our tests it moved some heavy elements' by next to nothing, and Bi's in Bi₂Se₃ by over half.", "We haven't compared a gradient at Tl with measurement, so the known error doesn't cover it.", "The remaining notes are on the crystal's structure and ground state.", "The gap in r²SCAN+rVV10 is typically 20 to 30% too narrow, by our tests.", "With spin–orbit coupling a gap in r²SCAN+rVV10 is usually too narrow, so it needn't be nearer the real one than the gap without."], "caution": "The crystal's structure or ground state is in some doubt; see the notes after the results.", "structure": {"cell": {"a": 6.282, "b": 7.471, "c": 8.267}, "sites": [["Tl", "4a", 0, 0, 0], ["P", "4c", 0, 0.5077, 0.25], ["O", "8g", 0.2067, 0.6028, 0.25], ["F", "8f", 0, 0.3687, 0.1072]], "relaxed_in": "r²SCAN+rVV10", "starting_structure": "a calculated one, made by putting other elements into a structure from the Materials Project or the Crystallography Open Database and relaxing it with the learned potential PET-OMat"}, "values": {"sites": {"Tl": {"Vzz_1e21_V_per_m2": 12.4, "asymmetry": 0.58}, "P": {"Vzz_1e21_V_per_m2": -10.3, "asymmetry": 0.45}, "O": {"Vzz_1e21_V_per_m2": 7.39, "asymmetry": 0.19, "Vzz_axis": "towards a neighbouring P", "isotope": "17O", "quadrupole_coupling_size_MHz": 4.57, "highest_NQR_line_MHz": 1.36}, "F": {"Vzz_1e21_V_per_m2": 17.3, "asymmetry": 0.03}}}, "ground_state": {"method": "r²SCAN+rVV10", "program": "dft", "energy_above_hull_meV_per_atom": 38, "magnetic_order": "none"}, "notes_on_the_results": {"notes": ["By Löwdin's projections, O's p orbital along the axis of Vzz holds 1.56 electrons, and the two across it 1.74 each on average. These counts move charge from anions to cations, so they compare only between sites with like neighbours, and to about 0.03 electron. In our tests an imbalance of under 0.2 electron followed the gradient poorly.", "The remaining notes are on the crystal's structure and ground state.", "The crystal's relaxation moved far from the starting structure.", "Another structure of this formula, one from our own calculations in space group C2/c, lies 29 meV per atom below the crystal."]}, "run_times": {"this_property": ["r²SCAN+rVV10 single point with electric field gradients (12 atoms, 216 k-points): 12 s on 4 vCPUs (AMD EPYC).", "r²SCAN+rVV10 single point (12 atoms, 216 k-points): 14 s on 4 vCPUs (AMD EPYC).", "Together these used 1.7 vCPU-minutes."]}}